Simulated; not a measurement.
{"formula": "MnAg4Au3", "space_group": "C2/m", "property": "plasma frequency and Fermi velocity", "method": {"name": "r²SCAN", "program": "The DFT code and BoltzTraP2 26.3.1", "known_error": "In our tests on 28 metals, its plasma frequencies missed the measured ones by 13% in the median and were mostly too high, most of all in the magnets Fe and FeSn, at 1.7 and 2.6 times the measured."}, "notes": ["The sums over the Fermi surface are at 300 K, without spin–orbit coupling, averaged over magnetic domains. The plasma frequency is Drude's, unscreened. All electrons are taken to have one mean free path λ, which isn't calculated. Correlations that make electrons heavier are left out.", "These are the figures of the magnetic order that is given, and can change much with that order.", "The remaining notes are on the crystal's structure and ground state.", "r²SCAN can give a metal moments that are too large, or that the real one lacks, and can choose the wrong order."], "caution": "Some of these results are doubtful; see the notes after them.", "structure": {"cell": {"a": 19.766, "b": 2.906, "c": 4.945, "beta": 104.66}, "sites": [["Mn", "2a", 0, 0, 0], ["Ag", "4i", 0.1243, 0, 0.7866], ["Ag", "4i", 0.3772, 0, 0.7188], ["Au", "2d", 0, 0.5, 0.5], ["Au", "4i", 0.2497, 0, 0.2506]], "relaxed_in": "r²SCAN", "starting_structure": "a calculated one from the Alexandria database"}, "values": {"plasma_frequency_eV": 5.43, "rms_fermi_velocity_1e5_m_per_s": 7.68, "resistivity_times_mean_free_path_1e-16_ohm_m2": 13.9, "lowest_plasma_frequency_eV": 4.87, "highest_plasma_frequency_eV": 6.22, "resistivity_times_mean_free_path_along_best_axis_1e-16_ohm_m2": 10.8, "resistivity_times_mean_free_path_along_worst_axis_1e-16_ohm_m2": 16.8}, "ground_state": {"method": "r²SCAN", "program": "dft", "energy_above_hull_meV_per_atom": 85, "magnetic_order": "antiferromagnetic"}, "notes_on_the_results": {"notes": ["The plasma frequency is 6.22 eV at 7° from c, 5.10 along b and 4.87 at 7° from the normal to the bc plane, with a root mean square of 5.43. On their own k-mesh, these sums have 0.33 states per eV and atom at the Fermi level.", "The resistivity times λ is 10.8 × 10⁻¹⁶ Ω m² at 7° from c, 15.6 along b and 16.8 at 7° from the normal to the bc plane, with a harmonic mean of 13.9.", "A check of the slopes at some points suggests that the interpolation makes the plasma frequency about 5% too low.", "The remaining notes are on the crystal's structure and ground state.", "In its magnetic order, a distortion strains the crystal by up to 0.2%, which is averaged out in the structure that is given."]}, "run_times": {"this_property": ["r²SCAN single point with band energies, 58 runs (16 atoms, 320 k-points, spin-polarised): from 66 s (bands at 199 k-points) to 3.1 min (bands at 270 k-points) on 16 vCPUs, summing to 1.8 h.", "BoltzTraP2, band interpolation and Boltzmann transport, 4 runs (16 atoms): from 12 s (14 bands, 141 irreducible k-points) to 66 s (16 bands, 3,004 irreducible k-points) on 4 vCPUs (AMD EPYC), summing to 1.9 min.", "BoltzTraP2, band interpolation and Boltzmann transport (16 atoms, 16 bands, 8,642 irreducible k-points): 3.1 min on 32 vCPUs (Intel Xeon).", "Together these used 31 vCPU-hours."]}}